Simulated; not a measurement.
{"formula": "FeIr3", "space_group": "P4/mmm", "property": "Mössbauer parameters", "of": {"nucleus": "193Ir"}, "method": {"name": "r²SCAN", "program": "dft", "known_error": "These runs use the DFT code's usual PAW data, as the ground state did."}, "notes": ["The hyperfine field rests on the calculated magnetic order, leaves out its orbital and dipolar parts, which can be as large, and isn't given as a value. It has hardly been tested at this nucleus, and may be several times off.", "Spin–orbit coupling is left out, which can move the gradients at and beside Ir. In our tests it moved some heavy elements' by next to nothing, and Bi's in Bi₂Se₃ by over half.", "The gradients are those of the magnetic state, whose order, uneven filling of the orbitals or slight distortion can give a site a gradient or an asymmetry that the structure's symmetry forbids.", "The line was fitted to shifts from −2.26 to +0.26 mm/s, so one outside that range may be further off.", "The remaining notes are on the crystal's structure and ground state.", "r²SCAN puts the magnetic metals Cr, Fe and Co too low in energy beside many of their compounds, so one that has been made can seem unstable, most of all where that element is among its competing phases.", "r²SCAN can give a metal moments that are too large, or that the real one lacks, and can choose the wrong order."], "caution": "Some of these results are doubtful; see the notes after them.", "values": {"sites": {"Ir1": {"isomer_shift_mm_per_s": 0.06, "quadrupole_splitting_mm_per_s": -0.34, "Vzz_1e21_V_per_m2": -2.19, "asymmetry": 0, "Vzz_axis": "along c", "contact_hyperfine_field_T": null}, "Ir2": {"isomer_shift_mm_per_s": 0.32, "quadrupole_splitting_mm_per_s": 0.65, "Vzz_1e21_V_per_m2": 4.21, "asymmetry": 0, "Vzz_axis": "along c", "contact_hyperfine_field_T": null}}, "mean_isomer_shift_mm_per_s": 0.23}, "structure": {"cell": {"a": 2.722, "c": 7.407}, "sites": [["Fe", "1a", 0, 0, 0], ["Ir", "1b", 0, 0, 0.5], ["Ir", "2h", 0.5, 0.5, 0.2412]], "relaxed_in": "r²SCAN", "starting_structure": "a calculated one from the Alexandria database"}, "ground_state": {"method": "r²SCAN", "program": "dft", "energy_above_hull_meV_per_atom": 51, "magnetic_order": "antiferromagnetic"}, "notes_on_the_results": {"notes": ["The parameters are for atoms at rest. Velocities are for the γ ray of 73 keV. The splitting has the sign of eQVzz, for the ground level's tabulated quadrupole moment Q of +751 mb (Stone, IAEA, INDC(NDS)-0833, 2021). A site's number counts its element's sites in the structure's order.", "At Ir1, a coarser mesh of k-points changes the quadrupole splitting by 0.03 mm/s.", "At Ir1 the calculation gives a contact hyperfine field of size 10.5 T.", "At Ir2 the calculation gives a contact hyperfine field of zero.", "By Löwdin's projections in the DFT code, Ir1's d orbitals hold 7.86 electrons, and dxy + dx²−y² − (dxz + dyz)/2 − dz² is −0.03, with z along the axis of Vzz; Ir2's d orbitals hold 7.96 electrons, and dxy + dx²−y² − (dxz + dyz)/2 − dz² is −0.05, with z along the axis of Vzz. These counts move charge from anions to cations, so they compare only between sites with like neighbours, and to about 0.03 electron. A positive imbalance makes Vzz more positive, but uneven p orbitals, which aren't counted, often outweigh it.", "The isomer shift is against Ir metal, from the density at the nucleus by a straight line that is fitted to the measured shifts of 7 sites. So few sites make the known error itself unsure, and five of them are complex ions, which we calculated in salts of our own choice."]}, "run_times": {"this_property": ["r²SCAN single point with electric field gradients (8 atoms, 3,584 k-points, spin-polarised): 66 s on 16 vCPUs (Intel Xeon).", "r²SCAN single point with electric field gradients on a coarser k-mesh as a check (8 atoms, 1,690 k-points, spin-polarised): 2.3 min on 4 vCPUs (Intel Xeon).", "r²SCAN single point (8 atoms, 810 k-points, spin-polarised): 37 s on 4 vCPUs (Intel Xeon).", "Together these used 29 vCPU-minutes."]}}